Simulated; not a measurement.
{"material": "amorphous Al₃O₃N", "defect": "P in place of Al", "method": "These results are calculated by density functional theory, in the hybrid HSE06 unless a key names another functional. The film is modelled by 6 periodic cells, with no surface, which were chosen from 12 for a low energy and a wide gap. First the learned potential PET-MAD-S 1.6 quenched them from the melt at about 60 K/ps, with springs to keep hot anions from pairing. r²SCAN then aged each by keeping whichever of over 100 local disturbances lowered it, and r²SCAN+rVV10 relaxed it to zero stress. Plain r²SCAN then relaxed its atoms once more. Each site is a random Al atom of a cell. The film only relaxes about the defect, and isn't melted or annealed with it, so an impurity that was there during growth may be bonded otherwise. Our plane-wave PAW DFT code relaxed each charge at fixed volume and spin, first in r²SCAN (500 eV) from distorted starts and from the neighbouring charges' structures, and then in HSE06 (450 eV) from the best of those, at the k-point (¼, ¼, ¼), with Γ too for the band edges. Spin–orbit coupling and zero-point motion are left out. Charged cells have Kumagai and Oba's correction, and vertical levels that of Gake et al., both in our own code, with the film's dielectric constants from perturbation theory in r²SCAN, at Γ in one to three of its cells.", "known_error": "In our tests, mostly on vacancies, H and main-group guests in oxides and nitrides, a site's thermodynamic level in HSE06 moved by 0.05 eV in VASP at the same structures (root mean square), by 0.2 in a cell four times as large, and by 0.2 with 60% more starts, which moved a mean of six sites by 0.1. Most hardly moved, and a few by 1 eV or more. Those starts moved HSE06's vertical levels by 0.4 eV, and formation energies in both HSE06 and r²SCAN by 0.2, apart from two sites in Si₃N₄. Where we compared them, HSE06's gaps of such cells lay from about 1.5 eV under measured ones (SiO₂ and AlN) to about 1 over (Nb₂O₅), so whether a level near an edge is in a real film's gap isn't settled.", "check_against_measurements": "We found no measured level of an identified defect in an amorphous nitride. In HSE06, eleven vertical levels in amorphous oxides were 0.9 eV from measured absorption, photoemission and detrapping energies (root mean square), which misses our bar of 0.6, though an absorption also has the attraction that these leave out. The error in a change was 1.2 eV, against 2.1 for predicting none. HSE06's thermodynamic levels in two silicate glasses failed against redox potentials in melts: under 80% of pairs were in order, and changes were worse than predicting none. A melt compensates each charge and these cells don't, and the errors follow the defect's charge, by about 1 eV for each unit.", "definitions": "A level is the Fermi level at which two relaxed charges are equal in energy, whatever barrier lies between them. A vertical level keeps the atoms of its first charge, and has no attraction between electron and hole. Each method's edges are its own highest filled and lowest empty levels of the same cell with nothing added. They can be tail states, and they and the film's own traps can lie on the miscoordinated atoms that a fast quench leaves. U is the level at which a charge gains an electron less that at which it loses one. It is given only at sites where every carrier is on or beside the defect, and the spin on the P changes in both steps with no bond between anions made or broken, so its mean needn't be the difference of the mean levels. A carrier counts as spread if under about half of it lies in a sphere of 15 atoms' volume. So small a cell can't hold a shallow, hydrogen-like state. A state with no unpaired electron is spin-restricted. Each method has its own state of each charge, which is the lowest that it found, except that one with a spread carrier has to be 0.7 eV lower to count, and one with a carrier trapped elsewhere 0.5 eV. Charges that weren't tried can be lower, as the film itself can trap further carriers. A bond is any contact within 0.45 Å of the covalent radii's sum that no third atom bridges at over 80°. Formation energies have the Fermi level at the method's own valence edge, and exchange atoms with black P and fcc Al. They leave out what the glass itself gained, where undoing the defect shows a gain. If the P held all the change, its formal valence would be the charge plus 3. An atom's spin or share is that in its Voronoi cell.", "charges_tried": ["+2", "+1", "0", "−1"], "site": "4 of 6", "place_angstrom": [10.55, 4.17, 10.3], "bonds_of_the_Al_that_was_there_in_r2scan": "N at 1.80, O at 1.82, O at 1.82, N at 1.85 Å", "the_host_cells_atoms_by_number_of_bonds_in_r2scan": {"Al": {"4": 29, "5": 16, "6": 3}, "N": {"4": 16}, "O": {"2": 1, "3": 42, "4": 5}}, "structure_before_relaxing_made_from_the_r2scan_host": {"lattice_angstrom": [[10.867, 0.032, 0.323], [0.03, 10.801, -0.168], [0.323, -0.176, 10.201]], "positions_angstrom": {"Al1": [8.42, 8.91, 3.01], "Al2": [0.63, 2.0, 0.18], "Al3": [10.52, 3.15, 3.04], "Al4": [3.74, 2.81, 6.39], "Al5": [0.48, 2.15, 5.44], "Al6": [8.41, 2.18, 0.56], "Al7": [3.02, 9.29, 7.43], "Al8": [0.79, 8.42, 1.9], "Al9": [9.64, 0.37, 3.91], "Al10": [4.62, 0.62, 4.37], "Al11": [5.89, 6.24, 8.7], "Al12": [7.12, 0.66, 9.19], "Al13": [9.98, 8.2, 4.77], "Al14": [3.56, 6.54, 3.0], "Al15": [8.2, 8.59, 8.22], "Al16": [5.69, 3.24, 8.76], "Al17": [5.46, 9.63, 2.67], "Al18": [10.38, 7.27, 10.14], "Al19": [1.35, 10.23, -0.14], "Al20": [2.68, 3.59, 2.05], "Al21": [4.5, 5.79, 6.05], "Al22": [10.77, 0.24, 8.13], "Al23": [1.92, 7.55, 5.52], "Al24": [1.2, 6.35, 7.61], "Al25": [5.73, 9.75, 7.4], "Al26": [9.29, 10.25, 0.43], "Al27": [5.04, 4.09, 3.75], "Al28": [6.62, 2.37, 5.86], "Al29": [2.7, 4.02, 9.02], "Al30": [7.94, 3.29, 3.18], "Al31": [1.66, 10.26, 5.07], "Al32": [8.18, 10.51, 6.19], "Al33": [7.48, 7.21, 5.86], "Al34": [1.64, 0.78, 2.92], "Al35": [6.42, 7.04, 2.78], "Al36": [2.02, 4.36, 4.89], "Al37": [6.06, 8.9, 0.35], "Al38": [4.64, 8.32, 5.11], "Al39": [8.88, 5.59, 8.17], "Al40": [1.63, 6.01, 0.58], "Al41": [3.98, 1.18, 9.07], "Al42": [7.18, 4.75, 0.64], "Al43": [5.55, 2.03, 1.54], "Al44": [8.78, 2.62, 7.37], "Al45": [3.51, 8.38, 0.39], "Al46": [9.34, 6.14, 2.41], "Al47": [10.34, 5.14, 5.7], "N48": [0.23, 3.69, 4.44], "N49": [5.63, 1.62, 9.89], "N50": [10.05, 7.76, 2.96], "N51": [3.91, 2.9, 8.22], "N52": [7.1, 3.12, 1.54], "N53": [10.97, 0.22, 9.98], "N54": [10.61, 5.93, 0.98], "N55": [6.92, 8.76, 1.93], "N56": [2.43, 7.35, 1.59], "N57": [1.17, 5.76, 5.88], "N58": [7.54, 6.77, 7.94], "N59": [4.01, 4.24, 5.27], "N60": [8.91, 9.77, 4.66], "N61": [9.94, 2.92, 1.15], "N62": [0.44, 0.64, 4.34], "N63": [1.34, 2.36, 2.03], "O64": [7.81, 0.49, 0.48], "O65": [2.09, 2.67, 5.9], "O66": [2.11, 5.72, 8.95], "O67": [8.9, 4.61, 9.66], "O68": [4.2, 10.71, 7.72], "O69": [7.63, 6.11, 1.67], "O70": [6.78, 3.27, 7.34], "O71": [4.57, 9.62, 1.08], "O72": [3.02, 9.17, 5.45], "O73": [9.3, 10.03, 7.61], "O74": [10.4, 6.51, 8.54], "O75": [9.11, 2.01, 3.49], "O76": [2.49, 4.97, 3.18], "O77": [5.52, 0.72, 2.81], "O78": [7.65, 7.43, 4.01], "O79": [5.82, 6.76, 5.47], "O80": [5.45, 9.88, 4.54], "O81": [2.95, 9.04, 9.32], "O82": [6.18, 4.7, 9.68], "O83": [9.08, 8.48, 9.84], "O84": [1.08, 3.29, 9.18], "O85": [6.74, 9.51, 9.01], "O86": [9.31, 4.34, 6.97], "O87": [0.32, 8.61, 0.16], "O88": [7.3, 8.9, 6.58], "O89": [1.45, 10.5, 6.86], "O90": [1.86, 7.89, 7.26], "O91": [5.19, 5.62, 2.85], "O92": [9.16, 4.6, 3.26], "O93": [9.42, 10.27, 2.18], "O94": [5.35, 7.35, 9.99], "O95": [3.42, 6.83, 4.88], "O96": [2.98, 11.21, 3.88], "O97": [8.21, 1.59, 5.94], "O98": [1.47, 10.12, 1.73], "O99": [6.74, 0.4, 7.42], "O100": [2.67, 4.52, 0.56], "O101": [4.75, 7.98, 3.2], "O102": [4.67, 8.42, 7.0], "O103": [4.6, 5.6, 7.75], "O104": [4.98, 1.72, 5.66], "O105": [6.62, 3.4, 4.35], "O106": [4.33, 3.03, 2.46], "O107": [2.53, 0.9, 10.01], "O108": [0.8, 8.6, 4.63], "O109": [8.37, 2.02, 8.99], "O110": [9.38, 6.77, 5.74], "O111": [10.42, 1.8, 7.26], "P112": [10.55, 4.17, 10.3]}}, "gap_in_hse06_ev": 4.61, "gap_in_r2scan_ev": 3.72, "levels": [{"charges": "+2/+1", "above_valence_edge_in_hse06_ev": 3.46, "below_conduction_edge_in_hse06_ev": 1.14, "above_valence_edge_in_r2scan_ev": 2.62}, {"charges": "+1/0", "above_valence_edge_in_hse06_ev": 2.27, "below_conduction_edge_in_hse06_ev": 2.34, "above_valence_edge_in_r2scan_ev": 1.67}, {"charges": "0/−1", "above_valence_edge_in_hse06_ev": 4.83, "below_conduction_edge_in_hse06_ev": -0.22, "above_valence_edge_in_r2scan_ev": 4.1, "notes_on_hse06": ["Here it lies above the conduction edge, so charge −1 is at best metastable."]}, {"charges": "+2/0", "above_valence_edge_in_hse06_ev": 2.87, "below_conduction_edge_in_hse06_ev": 1.74, "above_valence_edge_in_r2scan_ev": 2.15}], "vertical_levels": [{"from_charge": "+1", "to_charge": "+2", "above_valence_edge_in_hse06_ev": 0.16, "below_conduction_edge_in_hse06_ev": 4.45}, {"from_charge": "+1", "to_charge": "0", "above_valence_edge_in_hse06_ev": 4.14, "below_conduction_edge_in_hse06_ev": 0.47}, {"from_charge": "0", "to_charge": "+1", "above_valence_edge_in_hse06_ev": 0.65, "below_conduction_edge_in_hse06_ev": 3.96}, {"from_charge": "−1", "to_charge": "0", "above_valence_edge_in_hse06_ev": 2.47, "below_conduction_edge_in_hse06_ev": 2.14}], "u_by_charge_in_hse06_ev": {"+1": -1.19, "0": 2.56}, "states_in_hse06": [{"charge": "+2", "unpaired_electrons": 0, "lowest_of_the_charges_tried_at_fermi_levels": "below 2.87 eV", "formation_energy_in_r2scan_ev": -0.67, "correction_included_in_hse06_ev": 0.76, "bonds_of_the_added_P": "O at 1.55, N at 1.60, N at 1.62, O at 1.64 Å", "unpaired_electrons_tried_in_either_method": [0], "starts": {"HSE06": 1, "r²SCAN": 7}, "largest_force_ev_per_angstrom": 0.014, "relaxed_positions_of_atoms_that_moved_over_0.15_angstrom": {"Al16": [5.89, 3.08, 8.72], "Al29": [3.44, 4.54, 8.88], "Al46": [8.94, 6.24, 2.81], "N51": [4.05, 2.95, 8.21], "N54": [10.63, 5.78, 0.92], "N61": [9.88, 3.12, 1.16], "O67": [9.07, 4.58, 9.74], "O78": [7.69, 7.07, 3.95], "O84": [0.73, 3.53, 9.2], "O100": [2.81, 4.57, 0.48]}}, {"charge": "+1", "unpaired_electrons": 1, "carriers": "on or beside the defect", "formation_energy_in_r2scan_ev": 1.95, "correction_included_in_hse06_ev": 0.22, "bonds_of_the_added_P": "N at 1.62, N at 1.72, O at 1.77, O at 1.86 Å", "atoms_with_most_spin": [{"atom": "P112", "spin": 0.5}, {"atom": "O84", "spin": 0.15, "from_the_added_atom_angstrom": 1.8, "bonds": "P at 1.77, Al at 1.87, Al at 1.87 Å"}, {"atom": "O67", "spin": 0.13, "from_the_added_atom_angstrom": 1.9, "bonds": "Al at 1.80, Al at 1.82, P at 1.86 Å"}], "unpaired_electrons_tried_in_either_method": [1], "starts": {"HSE06": 1, "r²SCAN": 12}, "largest_force_ev_per_angstrom": 0.03, "relaxed_positions_of_atoms_that_moved_over_0.15_angstrom": {"Al29": [2.94, 4.2, 9.01], "N54": [10.6, 5.77, 0.9], "N61": [9.95, 3.08, 0.88], "O67": [8.87, 4.71, 9.78], "O75": [9.19, 1.99, 3.31], "O84": [1.29, 3.4, 9.37], "O100": [2.82, 4.62, 0.59], "P112": [10.62, 4.19, 10.16]}}, {"charge": "0", "unpaired_electrons": 0, "carriers": "on or beside the defect", "lowest_of_the_charges_tried_at_fermi_levels": "above 2.87 eV", "formation_energy_in_r2scan_ev": 3.62, "bonds_of_the_added_P": "N at 1.68, O at 1.75, N at 1.85 Å", "unpaired_electrons_tried_in_either_method": [0, 2], "starts": {"HSE06": 2, "r²SCAN": 21}, "largest_force_ev_per_angstrom": 0.028, "relaxed_positions_of_atoms_that_moved_over_0.15_angstrom": {"Al6": [8.42, 2.33, 0.45], "Al29": [3.05, 4.25, 9.01], "Al42": [7.02, 4.82, 0.71], "N54": [10.63, 5.78, 0.88], "N61": [10.02, 3.11, 0.84], "O67": [8.63, 4.89, 9.8], "O69": [7.56, 6.07, 1.86], "O74": [10.34, 6.66, 8.49], "O75": [9.19, 2.0, 3.29], "O84": [1.46, 3.35, 9.42], "O100": [2.88, 4.69, 0.61], "P112": [10.77, 4.14, 9.96]}}, {"charge": "−1", "unpaired_electrons": 1, "carriers": "on or beside the defect", "formation_energy_in_r2scan_ev": 7.72, "correction_included_in_hse06_ev": 0.14, "bonds_of_the_added_P": "N at 1.69, O at 1.73 Å", "atoms_with_most_spin": [{"atom": "P112", "spin": 0.61}], "other_minima": [{"uncorrected_energy_over_this_in_hse06_ev": 0.06, "unpaired_electrons": 1}], "unpaired_electrons_tried_in_either_method": [1], "starts": {"HSE06": 2, "r²SCAN": 27}, "largest_force_ev_per_angstrom": 0.04, "relaxed_positions_of_atoms_that_moved_over_0.15_angstrom": {"Al2": [0.78, 1.92, 0.21], "Al8": [0.66, 8.22, 1.76], "Al29": [2.89, 4.02, 9.0], "N54": [10.69, 6.26, 1.09], "N61": [10.08, 3.07, 0.83], "O67": [8.69, 4.9, 9.74], "O69": [7.57, 6.08, 1.85], "O74": [10.36, 6.65, 8.45], "O75": [9.2, 2.04, 3.31], "O78": [7.56, 7.57, 4.1], "O84": [1.43, 2.97, 9.1], "O87": [0.14, 8.76, 0.1], "O107": [2.66, 0.79, 10.14], "O108": [0.72, 8.6, 4.78], "P112": [10.76, 3.77, 9.64]}}]}